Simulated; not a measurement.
{"step": "Ru(CH3)F4* + H* → RuF4* + CH4*", "face": "Ru(0001)", "about": "Part of a network of reactions for the thermal atomic layer deposition of Ru on itself. The slab was cut from the crystal at rev-vdW-DF2's lattice (a = 2.711, c = 4.276 Å), and is 6.4 Å thick, with its lowest 50% of atoms held. In rev-vdW-DF2's tests of this slab with Cl, CO and an adatom, a finer k-mesh than the energies' moved an energy of adsorption by up to 0.01 eV (0.5%), a wider cell (where the site was the same) by 0.01 eV (0.6%), and more held layers by 0.07 eV (3.3%), where the percentages are of those energies' mean size.", "method": "Plane-wave PAW DFT in our DFT code. rev-vdW-DF2 made the structures and vibrations, from starts that learned potentials proposed, and r²SCAN+rVV10, optB88-vdW and RPBE are single points on those structures. optB88-vdW is close kin to rev-vdW-DF2, so their agreement shows little, and RPBE has no dispersion, so it binds large fragments too weakly. A star marks what is adsorbed. Each fragment is alone in its cell on a clean face, where a film that grows is crowded and rough. Energies are electronic, with no zero-point energy unless they say so. The slab is Ru64, with its lowest 32 atoms held, in a cell of 1.02 nm² by 25 Å, with a dipole correction. Its k-mesh is 2×2 shifted for structures and 3×3 shifted for energies, which are extrapolated from a Gaussian smearing of 0.2 eV. Each energy had a search for lower electronic states. rev-vdW-DF2's also tested for a magnet, and the other methods have spin only where it found one. Wavenumbers are with the slab held still, so by the reduced mass the stretch of a bond to one of its atoms is too low, by up to about half where that atom is much the lighter. Reactants and products are each at their lowest found, and apart, from runs that aren't among those timed here. Atoms count as bonded within 1.22 times the sum of their covalent radii plus 0.1 Å, and hollows of different stacking aren't told apart.", "search": "The learned potential PET-MAD began 18 scans and 40 guesses with the bonds half made, and refined the lowest, which it also tried at 24 other places. Another learned potential climbed from 32 copies of the lowest tops. DFT tried 1 of the lowest paths, and a lower one may exist. Moves between sites and conformers are taken to be faster than the step. One calculator jumped between all these structures, which is the likely cause of any warning on its trajectory's energy.", "known_errors": ["Against 15 barriers of small molecules on Ru, Rh, Ir and NiAl, derived from measurements (three are those of functionals that match molecular beams, one of them RPBE), the mean absolute error was 0.41 eV (46% of the mean size) in rev-vdW-DF2, 0.50 (55%) in r²SCAN+rVV10, 0.35 (39%) in optB88-vdW and 0.16 (18%) in RPBE. On average rev-vdW-DF2 put the 7 from the gas 0.56 eV (77%) too low, the 5 splittings on the surface 0.29 eV (31%) too low and the 3 recombinations 0.28 eV (22%) too high. In rev-vdW-DF2, 29 differences between them of over 0.2 eV (0.87 on average) were 58% off, and 86% had the right sign. So rev-vdW-DF2 missed our pass mark (0.2 eV and 25%, with differences under 50% off and 85% right in sign). RPBE met it. Trends between faces are barely tested. No measured case had a halogen, a precursor or a large ligand, or was on Mo or a silicide.", "In all 26 whole reactions that were checked against tabulated enthalpies (of metal halides, carbonyls and RuO₄), all four methods put the way from the gaseous precursor to the film too far uphill, by a mean 1.6 to 1.9 eV a molecule (47% to 57% of the mean size). Their spread doesn't show this error, and how it's shared among the steps is unknown.", "A random 162 steps were searched again on PET-MAD alone, about three times as hard and from another seed. In rev-vdW-DF2 its top was over 0.1 eV lower (about 14% of a typical barrier) in 24, and that much higher in 11. Only 10 of the lower ones were converged saddles that lead to the products, and those were at most 0.5 eV lower.", "As a test of the program alone, VASP made r²SCAN+rVV10 single points on the same structures for 1099 steps of smaller fragments without spin. Its barriers differed from our DFT code's by a mean 0.004 eV (0.6% of their mean size), and by at most 0.03."], "outcome": "The top is a saddle that was converged on DFT's forces, with a negative curvature along its mode. DFT relaxations from its two sides gave the structures before and after it. Those could stop at 0.05 eV/Å, so either may be a shelf and no true minimum.", "top_above_the_reactants_eV": {"rev-vdW-DF2": 1.38, "r²SCAN+rVV10": 1.48, "optB88-vdW": 1.24, "RPBE": 1.29, "range": "0.24 eV, 18% of their mean size (0.24 eV without RPBE)"}, "reaction_energy_eV": {"rev-vdW-DF2": 0.1, "r²SCAN+rVV10": 0.16, "optB88-vdW": -0.14, "RPBE": -0.26, "range": "0.42 eV, 255% of their mean size (0.30 eV without RPBE)", "signs": "differ"}, "rates": {"about": "By transition-state theory, at kT/h over the highest in free energy of the top and the two sides, with no tunnelling, diffusion or count of equivalent paths. Where two fragments meet, a constant is per site, and is to be multiplied by both coverages. The adsorbate's atoms vibrate harmonically on a rigid slab, with imaginary modes and those under 50 cm⁻¹ raised to that, which understates the entropy of what is loosely bound.", "°C": [200, 300, 400], "forward": {"rev-vdW-DF2_zero_point_change_to_the_top_eV": 0.07, "rev-vdW-DF2_prefactor_over_the_top_at_300_°C_per_s": "2.2e+13", "log10_rate_constant_per_s": {"rev-vdW-DF2": [-2.2, 0.6, 2.5], "r²SCAN+rVV10": [-3.2, -0.3, 1.8], "optB88-vdW": [-0.7, 1.8, 3.6], "RPBE": [-1.2, 1.4, 3.3], "range": [2.5, 2.1, 1.8], "range_without_RPBE": [2.5, 2.1, 1.8]}}, "backward": {"rev-vdW-DF2_zero_point_change_to_the_top_eV": -0.03, "rev-vdW-DF2_prefactor_over_the_top_at_300_°C_per_s": "6.6e+09", "log10_rate_constant_per_s": {"rev-vdW-DF2": [-3.4, -1.2, 0.4], "r²SCAN+rVV10": [-3.8, -1.5, 0.1], "optB88-vdW": [-4.5, -2.0, -0.3], "RPBE": [-6.2, -3.5, -1.6], "range": [2.8, 2.3, 2.0], "range_without_RPBE": [1.1, 0.8, 0.7]}}}, "in_rev-vdW-DF2": {"apart": {"Ru(CH3)F4*": "Ru to 3 Ru; C to 1 Ru; H to 1 Ru; F to 1 Ru (×3)", "H*": "H to 3 Ru", "RuF4*": "Ru to 1 Ru; F to 1 Ru (×4)", "CH4*": "no bond to the slab"}, "along_the_path": {"before": {"eV_against_the_top_on_the_structures_mesh": -1.11, "parting_Ru1–C2_Å": 2.07, "forming_C2–H10_Å": 3.92, "bonded": "Ru to 3 Ru; F to 1 Ru (×4); H to 3 Ru"}, "top": {"eV_against_the_top_on_the_structures_mesh": 0.0, "parting_Ru1–C2_Å": 2.12, "forming_C2–H10_Å": 1.95, "bonded": "Ru to 3 Ru; F to 1 Ru (×4)"}, "after": {"eV_against_the_top_on_the_structures_mesh": -1.18, "parting_Ru1–C2_Å": 2.87, "forming_C2–H10_Å": 1.11, "bonded": "Ru to 3 Ru; F to 1 Ru (×4)"}}, "at_the_top": {"bonds_to_the_slab_Å": {"Ru1–Ru(s)": [2.56, 2.86, 2.86], "F6–Ru(s)": [2.17], "F7–Ru(s)": [2.17], "F8–Ru(s)": [2.17], "F9–Ru(s)": [2.17]}, "own_bonds_Å": {"Ru1–C2": 2.12, "Ru1–F6": 1.99, "Ru1–F7": 1.99, "Ru1–F8": 2.14, "Ru1–F9": 2.14, "Ru1–H10": 1.56}, "bader_charge_e": -1.25, "bader_charges_e": {"Ru1": 1.15, "C2": -0.14, "F6": -0.59, "F7": -0.59, "F8": -0.62, "F9": -0.62}, "work_function_eV": {"clean": 5.3, "with_it": 5.29}, "d_band_centre_of_the_bonded_atoms_when_clean_eV": -1.46, "largest_move_of_a_slab_atom_Å": 0.13, "wavenumbers_cm-1": "221i 63 68 95 101 129 138 173 211 253 264 267 268 294 315 318 324 454 459 522 752 782 912 1164 1394 1399 2130 2945 3049 3071", "structure_Å": "Ru1 0.00 0.00 2.18; C2 0.13 -0.07 4.29; H3 1.00 0.49 4.65; H4 -0.81 0.44 4.54; H5 0.12 -1.10 4.66; F6 -1.93 -0.48 2.20; F7 -0.55 1.91 2.20; F8 -0.10 -2.14 2.06; F9 1.80 1.16 2.06; H10 1.23 -0.71 2.82; Ru(s) -1.81 -0.57 0.03; Ru(s) 1.06 -0.61 -0.07; Ru(s) -0.41 1.85 0.03; Ru(s) -0.38 -2.89 0.04; Ru(s) 2.31 1.77 0.04"}}, "run_times": ["a search for a fragment's poses with the learned potential PET-MAD (73 atoms): 510 s on 16 vCPUs (Intel Xeon).", "a search for a step's saddles with the learned potential PET-MAD (74 atoms): 1,580 s on 16 vCPUs (Intel Xeon).", "rev-vdW-DF2 search for a saddle and its ends in our DFT code, with the learned potential PET-MAD choosing the steps (74 atoms): 593 s on 16 vCPUs (AMD EPYC).", "rev-vdW-DF2 relaxation of a slab in our DFT code (64 atoms): 29 s on 16 vCPUs (AMD EPYC).", "rev-vdW-DF2 single point on a slab in our DFT code, with a search for lower electronic states, 3 runs (64 to 74 atoms): 18 to 319 s each on 16 vCPUs (AMD EPYC).", "r²SCAN+rVV10 single point on a slab in our DFT code, with a search for lower electronic states, 2 runs (64 to 74 atoms): 115 to 277 s each on 16 vCPUs (AMD EPYC, Intel Xeon).", "optB88-vdW single point on a slab in our DFT code, with a search for lower electronic states, 2 runs (64 to 74 atoms): 35 to 81 s each on 16 vCPUs (AMD EPYC, Intel Xeon).", "RPBE single point on a slab in our DFT code, with a search for lower electronic states, 2 runs (64 to 74 atoms): 31 to 61 s each on 16 vCPUs (AMD EPYC, Intel Xeon).", "searches for saddles and their ends with a learned potential, and not DFT (74 atoms): 36 s on one shared H100.", "rev-vdW-DF2 force constants of an adsorbate by finite differences in our DFT code, 2 runs (74 atoms): 362 to 660 s each on 16 vCPUs (AMD EPYC)."]}